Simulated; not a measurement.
{"material": "SrSi on Ga₂AsSb(110)", "family": "metallic compounds on III–V and II–VI semiconductors", "design": {"semiconductor": "Ga2AsSb", "face": "(110)", "contact": "SrSi"}, "name": "SrSi on Ga₂AsSb(110)", "semiconductor": "Ga2AsSb", "semiconductor_face": "(110)", "contact": "SrSi", "contact_structure": "relaxed from COD 1538529", "contact_space_group": "Cmcm", "spin": "none, so any magnetic order is left out", "terminating_element": null, "segregated_element": null, "method": "Periodic cells of alternating semiconductor and contact, each with two interfaces and its own orientation of the contact, which takes the strain. The learned potential PET-MAD chose each cell's endings and arrangement. Our DFT code then relaxed all but the semiconductor's middle in r²SCAN (PAW, 480 eV). A barrier joins r²SCAN's Fermi level to the bulk's HSE06 band edges through the electrostatic potential in that middle, with spin–orbit coupling in the valence edge. It and the interface energy are means of the cell's two interfaces. The interface energy is against the bulk semiconductor and the strained contact, whose strain energy is the learned potential's, at the chemical potentials given, which are in the middle of any range that is left free, and against the pure element for any added atoms. That with no reservoir has each cell at the potentials that favour it least, of those that the two crystals allow with the difference between the two mixed elements held as given. A relaxation has settled once its forces are under 0.12 eV/Å and the next step promises under 0.03 eV, or once they are under 0.35 eV/Å and two steps have gained under 0.03 eV.", "check_against_measurements": {"summary": "This method failed its comparison with measurements on such contacts. Against 47 published barriers of cleanly laid contacts on III–V crystals, nearly all pure metals and two on an antimony-covered face, it was 0.30 eV off (root mean square), and 0.19 eV too low on average. The difference between two contacts on one crystal was 0.22 eV off, which is worse than the 0.17 eV of predicting none, though the difference between two semiconductors under one metal did beat that. These compounds, the ordered alloys and interface energies are unchecked. So these values are this method's, and aren't known to be a real contact's.", "properties": {}}, "notes": ["arsenic's chemical potential is against its layers as r²SCAN relaxed them, which lie much further apart than in grey arsenic", "every interface is clean and at 0 K; the search lets the outer 3 to 4 Å of each crystal mix, which for a reactive metal can take up most or all of the contact, as that may be only 11 Å thick", "the search is short and can miss the lowest arrangement, and the barriers have no image lowering or band bending", "the k-mesh is shifted to leave out the zone's centre, so states at a band's very edge aren't sampled; a negative barrier means that the Fermi level lies in the band, and its size is rough", "VASP supplied the band edges' small steps from the k-mesh to the true extrema, and the spin–orbit shift", "the two mixed elements' chemical potentials differ as the energies of formation of GaAs and GaSb do, or as nearly as the contact allows", "Ga₂AsSb is an ordered crystal, which stands for the alloy with equal parts", "a parent compound's calculated gap is 0.2 to 0.4 eV too narrow, so this crystal's is probably narrower than the real alloy's"], "caution": "Some of these results are doubtful; see the notes after them.", "electron_barrier_eV": 0.07, "hole_barrier_eV": 0.34, "hse06_band_gap_eV": 0.41, "interface_energy_J_per_m2": -0.64, "interface_energy_with_no_reservoir_J_per_m2": -0.07, "values_are": "means over the cells", "cells_without_a_result": 0, "barrier_standard_error_eV": 0.19, "barrier_standard_error_is": "from the difference between a cell's two interfaces", "chemical_potentials_against_the_elements_eV": {"Ga": -0.2, "As": -0.63, "Sb": -0.2, "Sr": -0.55, "Si": -0.55}, "cells": [{"contact_face": "(110)", "contact_strains_percent": [3.0, -4.0], "area_angstrom2": 49.3, "formula": "As15Ga26Sb14Si12Sr18", "electron_barrier_eV": 0.14, "hole_barrier_eV": 0.28, "interface_energy_J_per_m2": -0.69, "rough_electron_barriers_at_the_semiconductors_upper_and_lower_faces_from_the_field_in_its_middle_eV": [-0.24, 0.51], "k_mesh": [4, 4, 1], "largest_force_eV_per_angstrom": 0.053, "relaxation_settled": true, "thickest_mixed_layer_angstrom": 2.8, "contact_atoms": 30, "contact_atoms_over_3.6_angstrom_from_the_semiconductors": 20, "structure_from_the_learned_potential": {"lattice_angstrom": [[4.176, 5.905, 0.0], [-4.176, 5.905, 0.0], [-0.178, 0.192, 47.354]], "species": ["Si", "Si", "Si", "Si", "Sr", "Sr", "Sr", "Sr", "As", "As", "Ga", "Sb", "Sr", "Sb", "Ga", "Ga", "As", "As", "Ga", "Ga", "Ga", "Ga", "Sb", "Sb", "As", "Ga", "As", "Ga", "Ga", "Sb", "Ga", "Sb", "As", "Ga", "As", "Ga", "Ga", "Sb", "Ga", "Sb", "As", "Ga", "As", "Ga", "Ga", "Sb", "Ga", "Sb", "As", "As", "Ga", "Ga", "Ga", "Ga", "Sb", "Sb", "As", "Ga", "Ga", "As", "Sr", "Ga", "As", "Sr", "Sb", "Sb", "Sr", "Sr", "Sr", "Si", "Si", "Si", "Si", "Sr", "Sr", "Sr", "Sr", "Si", "Si", "Si", "Si", "Sr", "Sr", "Sr", "Sr"], "cartesian_positions_angstrom": [[-0.006, 7.732, -18.781], [-0.008, 1.828, -18.776], [2.082, 6.497, -18.156], [-2.092, 6.496, -18.137], [2.077, 3.541, -16.965], [-2.095, 3.541, -16.953], [-0.05, 0.716, -15.387], [0.029, 6.618, -15.386], [0.044, 9.563, -14.767], [-0.064, 3.659, -14.756], [2.079, 3.634, -13.51], [2.088, 6.162, -12.77], [-2.112, 3.818, -12.4], [-2.081, 7.536, -11.697], [3.79, 6.728, -10.793], [0.4, 6.731, -10.779], [0.058, 10.471, -9.478], [-0.053, 4.56, -9.475], [2.092, 3.28, -9.506], [2.126, 8.447, -9.541], [0.059, 11.695, -7.311], [-0.06, 5.788, -7.311], [-2.087, 7.478, -7.403], [2.088, 7.31, -7.221], [0.0, 10.334, -5.22], [2.088, 3.055, -5.22], [0.0, 4.429, -5.22], [-2.088, 3.055, -5.22], [0.0, 11.708, -3.132], [-2.088, 7.381, -3.132], [0.0, 5.803, -3.132], [2.088, 7.381, -3.132], [0.0, 10.334, -1.044], [2.088, 3.055, -1.044], [0.0, 4.429, -1.044], [-2.088, 3.055, -1.044], [0.0, 11.708, 1.044], [-2.088, 7.381, 1.044], [0.0, 5.803, 1.044], [2.088, 7.381, 1.044], [0.0, 10.334, 3.132], [2.088, 3.055, 3.132], [0.0, 4.429, 3.132], [-2.088, 3.055, 3.132], [0.0, 11.708, 5.22], [-2.088, 7.381, 5.22], [0.0, 5.803, 5.22], [2.088, 7.381, 5.22], [-0.002, 4.407, 7.245], [-0.002, 10.323, 7.33], [2.085, 8.954, 7.306], [-2.09, 8.938, 7.342], [0.009, 5.819, 9.238], [-0.01, 11.655, 9.446], [2.098, 7.376, 9.402], [-2.102, 7.363, 9.483], [-0.043, 4.599, 11.349], [2.001, 3.283, 11.413], [-2.019, 3.14, 11.44], [0.012, 10.425, 11.656], [-0.116, 7.146, 12.97], [-1.056, 2.056, 13.456], [1.316, 2.693, 13.888], [-0.368, 10.607, 14.773], [1.873, 7.428, 15.696], [-2.248, 6.784, 15.815], [-0.189, 4.245, 16.205], [-0.176, 7.551, 18.268], [-0.191, 1.264, 18.376], [-0.176, 4.33, 19.57], [-0.196, 10.24, 19.786], [1.921, 8.97, 20.238], [1.886, 3.053, 20.246], [1.886, 5.976, 21.571], [-2.262, 5.975, 21.569], [-0.186, 3.202, 22.756], [-0.186, 9.114, 22.809], [3.99, 6.148, 24.165], [-0.185, 6.135, 24.148], [-2.272, 4.86, 24.693], [1.904, 4.859, 24.692], [1.905, 7.791, 26.06], [-2.277, 7.791, 26.063], [-0.186, 5.029, 27.239], [-0.185, 10.934, 27.242]]}, "structure_relaxed_in_r2scan": {"lattice_angstrom": [[4.176, 5.905, 0.0], [-4.176, 5.905, 0.0], [-0.174, 0.201, 47.381]], "species": ["Si", "Si", "Si", "Si", "Sr", "Sr", "Sr", "Sr", "As", "As", "Ga", "Sb", "Sr", "Sb", "Ga", "Ga", "As", "As", "Ga", "Ga", "Ga", "Ga", "Sb", "Sb", "As", "Ga", "As", "Ga", "Ga", "Sb", "Ga", "Sb", "As", "Ga", "As", "Ga", "Ga", "Sb", "Ga", "Sb", "As", "Ga", "As", "Ga", "Ga", "Sb", "Ga", "Sb", "As", "As", "Ga", "Ga", "Ga", "Ga", "Sb", "Sb", "As", "Ga", "Ga", "As", "Sr", "Ga", "As", "Sr", "Sb", "Sb", "Sr", "Sr", "Sr", "Si", "Si", "Si", "Si", "Sr", "Sr", "Sr", "Sr", "Si", "Si", "Si", "Si", "Sr", "Sr", "Sr", "Sr"], "cartesian_positions_angstrom": [[-0.009, 7.738, -18.811], [-0.008, 1.833, -18.807], [2.079, 6.494, -18.18], [-2.096, 6.489, -18.16], [2.077, 3.541, -16.963], [-2.095, 3.54, -16.944], [-0.052, 0.698, -15.386], [0.036, 6.601, -15.377], [0.035, 9.538, -14.78], [-0.055, 3.632, -14.769], [2.08, 3.609, -13.525], [2.09, 6.108, -12.765], [-2.11, 3.809, -12.41], [-2.084, 7.564, -11.685], [3.806, 6.689, -10.802], [0.379, 6.692, -10.799], [0.054, 10.47, -9.451], [-0.052, 4.563, -9.447], [2.089, 3.305, -9.498], [2.114, 8.397, -9.56], [0.052, 11.703, -7.299], [-0.051, 5.799, -7.298], [-2.088, 7.488, -7.411], [2.089, 7.317, -7.213], [0.0, 10.334, -5.22], [2.088, 3.055, -5.22], [0.0, 4.429, -5.22], [-2.088, 3.055, -5.22], [0.0, 11.708, -3.132], [-2.088, 7.381, -3.132], [0.0, 5.803, -3.132], [2.088, 7.381, -3.132], [0.0, 10.334, -1.044], [2.088, 3.055, -1.044], [0.0, 4.429, -1.044], [-2.088, 3.055, -1.044], [0.0, 11.708, 1.044], [-2.088, 7.381, 1.044], [0.0, 5.803, 1.044], [2.088, 7.381, 1.044], [0.0, 10.334, 3.132], [2.088, 3.055, 3.132], [0.0, 4.429, 3.132], [-2.088, 3.055, 3.132], [0.0, 11.708, 5.22], [-2.088, 7.381, 5.22], [0.0, 5.803, 5.22], [2.088, 7.381, 5.22], [-0.004, 4.41, 7.238], [-0.002, 10.323, 7.324], [2.086, 8.95, 7.304], [-2.092, 8.938, 7.339], [0.006, 5.829, 9.221], [-0.021, 11.642, 9.438], [2.097, 7.381, 9.397], [-2.116, 7.36, 9.472], [-0.036, 4.597, 11.312], [1.998, 3.266, 11.42], [-2.021, 3.145, 11.445], [0.008, 10.408, 11.636], [-0.117, 7.125, 12.969], [-1.062, 2.075, 13.457], [1.308, 2.732, 13.883], [-0.367, 10.623, 14.758], [1.862, 7.427, 15.689], [-2.255, 6.818, 15.793], [-0.217, 4.237, 16.191], [-0.17, 7.531, 18.264], [-0.2, 1.232, 18.367], [-0.162, 4.339, 19.548], [-0.181, 10.234, 19.787], [1.932, 8.957, 20.236], [1.901, 3.046, 20.256], [1.891, 5.979, 21.582], [-2.249, 5.978, 21.57], [-0.178, 3.2, 22.747], [-0.179, 9.105, 22.802], [3.994, 6.144, 24.16], [-0.182, 6.129, 24.148], [-2.272, 4.858, 24.686], [1.908, 4.859, 24.687], [1.907, 7.787, 26.075], [-2.272, 7.788, 26.077], [-0.184, 5.027, 27.244], [-0.181, 10.932, 27.249]]}}, {"contact_face": "(001)", "contact_strains_percent": [-3.0, -6.9], "area_angstrom2": 74.0, "formula": "As22Ga38Sb18Si18Sr26", "electron_barrier_eV": 0.0, "hole_barrier_eV": 0.41, "interface_energy_J_per_m2": -0.6, "rough_electron_barriers_at_the_semiconductors_upper_and_lower_faces_from_the_field_in_its_middle_eV": [0.08, -0.07], "k_mesh": [4, 2, 1], "largest_force_eV_per_angstrom": 0.032, "relaxation_settled": true, "thickest_mixed_layer_angstrom": 4.8, "contact_atoms": 44, "contact_atoms_over_3.6_angstrom_from_the_semiconductors": 21, "structure_from_the_learned_potential": {"lattice_angstrom": [[0.0, 5.905, 0.0], [-12.527, 0.0, 0.0], [-3.18, -1.415, 43.443]], "species": ["Si", "Si", "Sr", "Si", "Sr", "Sr", "As", "As", "Ga", "As", "As", "Sr", "Sr", "Sr", "Sb", "Ga", "Ga", "Sr", "Sb", "Ga", "Sb", "Ga", "Ga", "As", "Ga", "As", "As", "Ga", "Ga", "Ga", "Ga", "Ga", "Sb", "Sb", "Sb", "As", "Ga", "As", "Ga", "As", "Ga", "Ga", "Sb", "Ga", "Sb", "Ga", "Sb", "As", "Ga", "As", "Ga", "As", "Ga", "Ga", "Sb", "Ga", "Sb", "Ga", "Sb", "As", "Ga", "As", "Ga", "As", "Ga", "Ga", "Sb", "Ga", "Sb", "Ga", "Sb", "As", "As", "Ga", "As", "Ga", "Ga", "Ga", "Ga", "Sb", "Ga", "Sb", "Sb", "Ga", "Sr", "As", "Sr", "Sr", "Sr", "As", "As", "Ga", "Sr", "Sr", "Si", "Si", "Sr", "Si", "Si", "Si", "Si", "Sr", "Sr", "Sr", "Si", "Si", "Si", "Sr", "Sr", "Sr", "Si", "Si", "Si", "Sr", "Sr", "Sr", "Si", "Si", "Si", "Sr", "Sr", "Sr"], "cartesian_positions_angstrom": [[-4.207, 5.162, -18.051], [-0.124, 0.782, -17.97], [-9.449, 5.479, -17.712], [-8.065, 2.469, -17.93], [-5.122, 2.205, -17.187], [-1.026, 3.676, -17.143], [-2.388, 0.574, -17.112], [-10.143, 2.708, -16.61], [-11.475, 0.76, -15.726], [-5.014, 5.217, -15.485], [-7.254, 4.057, -15.279], [-7.821, 1.11, -14.696], [-2.454, 0.626, -14.172], [-10.656, 4.286, -13.896], [-1.265, 3.519, -13.546], [-12.127, 1.293, -13.202], [-7.627, 3.65, -12.791], [-4.378, 4.194, -12.394], [-9.781, 1.811, -11.892], [-0.868, 5.518, -11.668], [-5.949, 1.55, -11.639], [-7.998, 5.663, -11.365], [-3.016, 0.892, -10.885], [-0.142, 4.3, -9.573], [-10.424, 3.082, -9.545], [-4.08, 4.647, -9.351], [-8.323, 4.475, -9.26], [-6.171, 3.17, -9.386], [-2.291, 2.878, -9.484], [-0.032, 5.71, -7.404], [-8.348, 5.885, -7.234], [-4.142, 5.847, -7.208], [-10.492, 1.48, -7.41], [-6.225, 1.518, -7.331], [-2.055, 1.477, -7.281], [-8.351, 4.429, -5.22], [-10.439, 3.055, -5.22], [-4.176, 4.429, -5.22], [-6.264, 3.055, -5.22], [-12.527, 4.429, -5.22], [-2.088, 3.055, -5.22], [-8.351, 5.803, -3.132], [-10.439, 1.476, -3.132], [-4.176, 5.803, -3.132], [-6.264, 1.476, -3.132], [-12.527, 5.803, -3.132], [-2.088, 1.476, -3.132], [-8.351, 4.429, -1.044], [-10.439, 3.055, -1.044], [-4.176, 4.429, -1.044], [-6.264, 3.055, -1.044], [-12.527, 4.429, -1.044], [-2.088, 3.055, -1.044], [-8.351, 5.803, 1.044], [-10.439, 1.476, 1.044], [-4.176, 5.803, 1.044], [-6.264, 1.476, 1.044], [-12.527, 5.803, 1.044], [-2.088, 1.476, 1.044], [-8.351, 4.429, 3.132], [-10.439, 3.055, 3.132], [-4.176, 4.429, 3.132], [-6.264, 3.055, 3.132], [-12.527, 4.429, 3.132], [-2.088, 3.055, 3.132], [-8.351, 5.803, 5.22], [-10.439, 1.476, 5.22], [-4.176, 5.803, 5.22], [-6.264, 1.476, 5.22], [-12.527, 5.803, 5.22], [-2.088, 1.476, 5.22], [-8.378, 4.357, 7.171], [-0.006, 4.416, 7.287], [-6.243, 3.154, 7.22], [-4.153, 4.518, 7.366], [-10.475, 2.944, 7.383], [-2.068, 3.024, 7.408], [-8.276, 5.61, 9.227], [-4.201, 6.089, 9.373], [-6.428, 1.661, 9.344], [-0.01, 5.529, 9.535], [-10.389, 1.259, 9.509], [-1.997, 1.698, 9.784], [-7.081, 3.905, 10.787], [-11.012, 3.576, 11.615], [-5.0, 5.048, 11.579], [-1.997, 4.836, 11.787], [-8.412, 0.53, 12.365], [-4.733, 2.112, 12.312], [-11.486, 0.486, 13.177], [-7.867, 3.438, 13.165], [-0.132, 4.29, 14.31], [-5.564, 5.002, 14.801], [-1.26, 1.378, 15.012], [-2.526, 4.341, 15.119], [-6.802, 2.037, 15.019], [-9.956, 2.856, 15.186], [-10.981, 5.766, 15.482], [-3.202, 5.387, 17.218], [-11.586, 1.293, 17.374], [-7.354, 3.235, 17.136], [-4.333, 2.398, 17.074], [-0.274, 4.24, 17.431], [-8.511, 0.265, 17.23], [-2.669, 4.082, 19.352], [-10.97, 5.974, 19.39], [-6.759, 2.065, 19.28], [-1.481, 1.126, 19.378], [-9.745, 3.043, 19.337], [-5.612, 5.041, 19.252], [-3.205, 5.283, 21.423], [-11.576, 1.333, 21.394], [-7.358, 3.326, 21.398], [-4.394, 2.338, 21.435], [-0.256, 4.245, 21.44], [-8.556, 0.373, 21.503], [-2.63, 4.016, 23.542], [-11.038, 5.934, 23.367], [-6.746, 2.226, 23.59], [-1.433, 1.096, 23.635], [-9.781, 3.083, 23.532], [-5.609, 5.209, 23.362]]}, "structure_relaxed_in_r2scan": {"lattice_angstrom": [[0.0, 5.905, 0.0], [-12.527, 0.0, 0.0], [-3.233, -1.471, 43.412]], "species": ["Si", "Si", "Sr", "Si", "Sr", "Sr", "As", "As", "Ga", "As", "As", "Sr", "Sr", "Sr", "Sb", "Ga", "Ga", "Sr", "Sb", "Ga", "Sb", "Ga", "Ga", "As", "Ga", "As", "As", "Ga", "Ga", "Ga", "Ga", "Ga", "Sb", "Sb", "Sb", "As", "Ga", "As", "Ga", "As", "Ga", "Ga", "Sb", "Ga", "Sb", "Ga", "Sb", "As", "Ga", "As", "Ga", "As", "Ga", "Ga", "Sb", "Ga", "Sb", "Ga", "Sb", "As", "Ga", "As", "Ga", "As", "Ga", "Ga", "Sb", "Ga", "Sb", "Ga", "Sb", "As", "As", "Ga", "As", "Ga", "Ga", "Ga", "Ga", "Sb", "Ga", "Sb", "Sb", "Ga", "Sr", "As", "Sr", "Sr", "Sr", "As", "As", "Ga", "Sr", "Sr", "Si", "Si", "Sr", "Si", "Si", "Si", "Si", "Sr", "Sr", "Sr", "Si", "Si", "Si", "Sr", "Sr", "Sr", "Si", "Si", "Si", "Sr", "Sr", "Sr", "Si", "Si", "Si", "Sr", "Sr", "Sr"], "cartesian_positions_angstrom": [[-4.153, 5.114, -18.054], [-0.071, 0.826, -17.975], [-9.379, 5.502, -17.735], [-8.061, 2.53, -17.896], [-5.11, 2.165, -17.247], [-1.051, 3.708, -17.239], [-2.368, 0.606, -17.136], [-10.207, 2.752, -16.719], [-11.345, 0.717, -15.736], [-5.022, 5.183, -15.394], [-7.211, 4.052, -15.218], [-7.832, 1.12, -14.77], [-2.439, 0.611, -14.223], [-10.606, 4.244, -13.983], [-1.218, 3.502, -13.468], [-12.102, 1.31, -13.24], [-7.641, 3.612, -12.753], [-4.382, 4.172, -12.38], [-9.783, 1.785, -11.893], [-0.791, 5.537, -11.674], [-6.008, 1.547, -11.601], [-8.025, 5.649, -11.348], [-3.001, 0.925, -10.926], [-0.152, 4.306, -9.552], [-10.432, 3.076, -9.538], [-4.108, 4.66, -9.345], [-8.337, 4.46, -9.231], [-6.183, 3.158, -9.374], [-2.314, 2.897, -9.511], [-0.035, 5.704, -7.404], [-8.363, 5.883, -7.229], [-4.15, 5.855, -7.204], [-10.502, 1.482, -7.404], [-6.237, 1.513, -7.32], [-2.057, 1.483, -7.297], [-8.351, 4.429, -5.22], [-10.439, 3.055, -5.22], [-4.176, 4.429, -5.22], [-6.264, 3.055, -5.22], [-12.527, 4.429, -5.22], [-2.088, 3.055, -5.22], [-8.351, 5.803, -3.132], [-10.439, 1.476, -3.132], [-4.176, 5.803, -3.132], [-6.264, 1.476, -3.132], [-12.527, 5.803, -3.132], [-2.088, 1.476, -3.132], [-8.351, 4.429, -1.044], [-10.439, 3.055, -1.044], [-4.176, 4.429, -1.044], [-6.264, 3.055, -1.044], [-12.527, 4.429, -1.044], [-2.088, 3.055, -1.044], [-8.351, 5.803, 1.044], [-10.439, 1.476, 1.044], [-4.176, 5.803, 1.044], [-6.264, 1.476, 1.044], [-12.527, 5.803, 1.044], [-2.088, 1.476, 1.044], [-8.351, 4.429, 3.132], [-10.439, 3.055, 3.132], [-4.176, 4.429, 3.132], [-6.264, 3.055, 3.132], [-12.527, 4.429, 3.132], [-2.088, 3.055, 3.132], [-8.351, 5.803, 5.22], [-10.439, 1.476, 5.22], [-4.176, 5.803, 5.22], [-6.264, 1.476, 5.22], [-12.527, 5.803, 5.22], [-2.088, 1.476, 5.22], [-8.375, 4.348, 7.159], [-0.002, 4.427, 7.298], [-6.238, 3.142, 7.222], [-4.153, 4.515, 7.369], [-10.473, 2.941, 7.389], [-2.065, 3.02, 7.425], [-8.289, 5.633, 9.202], [-4.214, 6.083, 9.378], [-6.443, 1.665, 9.366], [0.018, 5.543, 9.55], [-10.396, 1.275, 9.506], [-2.009, 1.675, 9.806], [-7.109, 3.923, 10.772], [-11.02, 3.529, 11.664], [-5.0, 4.997, 11.547], [-2.008, 4.803, 11.783], [-8.462, 0.487, 12.442], [-4.754, 2.07, 12.294], [-11.51, 0.5, 13.183], [-7.888, 3.386, 13.126], [-0.107, 4.306, 14.299], [-5.552, 4.959, 14.774], [-1.258, 1.412, 15.033], [-2.502, 4.411, 15.097], [-6.787, 2.016, 15.01], [-9.913, 2.897, 15.206], [-10.934, 5.791, 15.452], [-3.195, 5.41, 17.225], [-11.578, 1.303, 17.346], [-7.336, 3.225, 17.127], [-4.32, 2.405, 17.06], [-0.248, 4.24, 17.412], [-8.487, 0.267, 17.217], [-2.641, 4.084, 19.323], [-10.967, 5.988, 19.363], [-6.739, 2.064, 19.27], [-1.47, 1.131, 19.366], [-9.737, 3.051, 19.315], [-5.595, 5.042, 19.243], [-3.178, 5.306, 21.394], [-11.559, 1.345, 21.378], [-7.348, 3.331, 21.35], [-4.38, 2.346, 21.449], [-0.243, 4.26, 21.426], [-8.545, 0.378, 21.504], [-2.607, 4.002, 23.508], [-11.008, 5.939, 23.376], [-6.741, 2.184, 23.541], [-1.435, 1.085, 23.599], [-9.772, 3.089, 23.531], [-5.598, 5.184, 23.334]]}}], "notes_on_the_results": {"notes": ["in cell 1 the two interfaces together are rich in the semiconductor's anions, as the search could choose among a face's endings and add atoms; a real contact with fewer to draw on could have another barrier", "at electron barriers under 0.19 eV the Fermi level is inside r²SCAN's own conduction band, whose electrons may hold the barrier up", "at hole barriers under −0.03 eV the Fermi level is inside r²SCAN's own valence band, whose holes may hold the barrier up", "in all of its cells the two crystals have mixed, so the interface isn't abrupt: the barrier there is that of the mixed layer found, and not of the contact's own crystal and face, and the interface energy includes the heat of that reaction, as far as this thin cell and short search let it go", "the search could add or remove atoms at the chemical potentials given, as if from a reservoir, and the interface energy includes what that gained; had the two crystals been their only source, with pure elements left over or the alloy's proportions shifted, the same cells would give −0.07 J/m², or less if those elements reacted in turn"]}, "run_times": ["structure search with the learned potential PET-MAD, 6 runs (85 to 148 atoms): 308 to 644 s each on 16 vCPUs (AMD EPYC, Intel Xeon).", "r²SCAN relaxation in our DFT code, 2 runs (85 to 122 atoms): 88 to 228 s each on 16 vCPUs (Intel Xeon).", "r²SCAN single point in our DFT code (85 atoms): 317 s on 16 vCPUs (AMD EPYC).", "r²SCAN single point in our DFT code (122 atoms): 116 s on 16 vCPUs (AMD EPYC)."]}